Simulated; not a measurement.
{"formula": "TbRhO3", "space_group": "Pnma", "property": "effective masses", "method": {"name": "r²SCAN without spin–orbit coupling or phonons, as the bare bands' conductivity masses, averaged over each edge's carriers at 300 K", "program": "Our DFT code and BoltzTraP2 26.3.1", "known_error": "We have no test on the edges of a gap that may lie between d levels, whose masses depend strongly on the functional."}, "notes": ["A carrier's mass is the harmonic mean over directions.", "The distance to the next band is the least at one k-point, among the states within 0.1 eV of the edge.", "Real 4f levels, which are left out, can lie within the gap, and then take the place of a band edge.", "Values are capped at 50 mₑ. A heavier mass is only rough, and the interpolation's noise can make it far too light.", "The remaining notes are on the crystal's structure and ground state.", "Tb is calculated as trivalent, with its 4f electrons held in the core, so their moment and levels are left out. Its PAW file is pslibrary's, regenerated with an added f projector that was set by agreement with VASP.", "Tb's filled 4f level can really lie above the anions' bands, and narrow the gap greatly.", "In our tests on compounds of Rh, Ir, Pd, Pt or Au with oxygen or a halogen, the gap in r²SCAN was typically 30 to 50% narrower than HSE06's, which may itself be too wide."], "caution": "Some of these results are doubtful; see the notes after them.", "structure": {"cell": {"a": 5.774, "b": 7.596, "c": 5.228}, "sites": [["Tb", "4c", 0.0844, 0.25, 0.4696], ["Rh", "4a", 0, 0, 0], ["O", "4c", 0.4519, 0.25, 0.6298], ["O", "8d", 0.191, 0.5599, 0.6772]], "relaxed_in": "r²SCAN", "starting_structure": "a measured one from the Crystallography Open Database"}, "values": {"electron_mass_mₑ": 2.8, "electron_masses_by_direction_mₑ": {"along a": 1.8, "along c": 2.0, "along b": "over 50"}, "electron_density_of_states_mass_mₑ": 6.4, "effective_density_of_conduction_states_at_300_K_per_cm3": 4.1e+20, "conduction_bottom_at": "Γ", "distance_to_the_next_conduction_band_eV": 0.0, "hole_mass_mₑ": 2.5, "hole_masses_by_direction_mₑ": {"along b": 1.6, "along a": 3.2, "along c": 4.3}, "hole_density_of_states_mass_mₑ": 2.6, "effective_density_of_valence_states_at_300_K_per_cm3": 1.1e+20, "valence_top_at": "Γ", "distance_to_the_next_valence_band_eV": 0.0}, "ground_state": {"method": "r²SCAN", "program": "our DFT code", "energy_above_hull_meV_per_atom": 0, "magnetic_order_without_4f_moments": "none"}, "notes_on_the_results": {"notes": ["Electrons, whose edge lies at Γ: 1.84 mₑ along a, 1.98 along c and 200 along b, with a harmonic mean of 2.85. Their density-of-states mass, with all bands and valleys, is 6.44 mₑ. At the edge's own wavevector, the next band lies 0.02 eV higher. Among the states within 0.1 eV of the edge, that vertical distance falls to zero.", "The gap of these bands, 1.16 eV, is well under HSE06's, 2.58, but HSE06 can overstate the gaps of such compounds, so either may be the nearer."]}, "run_times": {"this_property": ["Our DFT code, r²SCAN single point with band energies, 5 runs (20 atoms, 54 k-points): from 8 s (bands at 54 k-points) to 17 s (bands at 320 k-points) on 16 vCPUs (AMD EPYC), summing to 72 s.", "Our DFT code, r²SCAN single point with band energies (20 atoms, 54 k-points, bands at 1 k-point): 14 s on 4 vCPUs (AMD EPYC).", "BoltzTraP2, band interpolation and Boltzmann transport (20 atoms, 8 bands, 554 irreducible k-points): 5 s on 4 vCPUs (Intel Xeon).", "Together these used 20 vCPU-minutes."]}}